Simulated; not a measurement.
{"formula": "CsYCdSe3", "space_group": "Cmcm", "property": "point defect", "of": {"defect": "Se vacancy", "site": ["Se", "8f", 0, 0.379, 0.5444]}, "method": {"name": "HSE06 supercell at one k-point, with the atoms held where r²SCAN+rVV10 left them after a search in PBEsol, and corrected for its size", "program": "VASP 6.6.1, with our DFT code for the band gap and the permittivities, and pydefect 0.10.1 for the correction", "known_error": "Seven anion vacancies' levels were 0.5 eV from measured ones on average."}, "notes": ["Charges from +2 to 0 were calculated, in a supercell of 48 atoms whose images lie 10.2 Å apart. There, at one mean-value k-point, away from Γ, VASP relaxed seven defect structures with PBEsol, and then, with r²SCAN+rVV10, the best at each charge that the defect held. A relaxation stops, often at its first step in the second functional, once it is predicted to gain under 4 meV more in the first or 8 meV in the second, and that gain is counted. One that runs out of steps may have up to 50 meV left. The size correction (after Kumagai and Oba) uses a static permittivity of 7.0 to 13.3 by axis. Of two sites it is on the one that is lowest at a charge of +2, by 0.58 eV in PBEsol. Its other charges were started only there, and on another site its levels may differ.", "The remaining notes are on the crystal's structure and ground state.", "The gap in r²SCAN+rVV10 is typically 20 to 30% too narrow, by our tests."], "caution": "Some of these results are doubtful; see the notes after them.", "structure": {"cell": {"a": 4.247, "b": 15.82, "c": 11.094}, "sites": [["Cs", "4c", 0, 0.2571, 0.25], ["Y", "4a", 0, 0, 0], ["Cd", "4c", 0, 0.5431, 0.25], ["Se", "4c", 0, 0.9407, 0.25], ["Se", "8f", 0, 0.379, 0.5444]], "relaxed_in": "r²SCAN+rVV10", "starting_structure": "a measured one from the Crystallography Open Database"}, "values": {"host_band_gap_eV": 3.14, "stable_charges": [2, 1, 0], "further_charges_may_be_stable": true, "transition_levels": [{"charges": "+2/+1", "above_valence_band_eV": 1.11, "below_conduction_band_eV": 2.03}, {"charges": "+1/0", "above_valence_band_eV": 1.26, "below_conduction_band_eV": 1.88}]}, "ground_state": {"method": "r²SCAN+rVV10", "program": "our DFT code", "energy_above_hull_meV_per_atom": 0, "magnetic_order": "none"}, "notes_on_the_results": {"notes": ["VASP then ran HSE06 on three of the defect's structures and on the perfect cell, with the atoms held. Those are the states that were stable in r²SCAN or might become so, and the hybrid hasn't tested any other charge. The valence-band top is the perfect cell's highest level, moved by r²SCAN's step from its k-point to the true top, and the gap of 3.1 eV is HSE06's by our DFT code.", "As the Fermi level rises through the gap, the defect's charge seems to go from +2 to +1, then 0. (+2/+1) lies 1.11 eV above the valence-band top and 2.03 eV below the conduction-band bottom. (+1/0) lies 1.26 eV above the valence-band top and 1.88 eV below the conduction-band bottom. No negative state was found to be stable in the gap.", "Counting from the valence-band top, the study from r²SCAN+rVV10's energies, in the same gap, has (+2/+1) at 0.90 eV; (+1/0) at 1.14 eV.", "At a charge of +2, its nearest Cd (at first 2.59 Å away) moves about 0.5 Å outwards, and its 2 nearest Y (at first 2.90 Å away) move about 0.4 Å outwards. At a charge of +1, with one unpaired electron and 37% of the atoms' spin on one Cd, its nearest Cd (at first 2.59 Å away) moves about 0.25 Å inwards, and its 2 nearest Y (at first 2.90 Å away) move about 0.3 Å outwards. At a charge of 0, its nearest Cd (at first 2.59 Å away) moves about 0.7 Å inwards, and its 2 nearest Y (at first 2.90 Å away) move about 0.15 Å outwards.", "No run was made at a negative charge, since the search stops where PBEsol shows no level of the defect's own for more electrons, so such a state isn't ruled out.", "The study in r²SCAN has these doubts, which the hybrid hasn't tested. A separate search, for the crystal's doping limits, found this defect lower, with a formation energy at the valence-band top of 4.05 eV at a charge of −1 and 7.05 eV at −2, though perhaps on another site. So a stable charge or a level may be missing or wrong here.", "The charge +1 is stable by only 0.07 eV, which is within this method's error, so it may not be stable at all. HSE06 often makes so wide a gap too narrow, by a few tenths of an eV or, in the widest, by over 2 eV, so levels may lie further from one edge or both than is given, and one just inside the true gap may be missed."]}, "run_times": {"this_property": ["Our DFT code, r²SCAN single point, 2 runs (12 atoms): 15 s (24 k-points) and 19 s (120 k-points) on 4 vCPUs (AMD EPYC).", "Our DFT code, r²SCAN single point with band energies (12 atoms, 24 k-points, bands at 49 k-points): 9 s on 16 vCPUs (Intel Xeon).", "Our DFT code, r²SCAN single point with band energies (12 atoms, 24 k-points, bands at 8 k-points): 12 s on 4 vCPUs (AMD EPYC).", "Our DFT code, HSE06 single point with band energies (12 atoms, 24 k-points, bands at 1 k-point): 77 s on 16 vCPUs (AMD EPYC).", "Our DFT code, r²SCAN single point with band energies (12 atoms, 81 k-points, bands at 4 k-points): 21 s on 4 vCPUs (Intel Xeon).", "Our DFT code, r²SCAN DFPT Γ-point phonons, permittivity and Born charges with their ground state (12 atoms, 40 k-points, further k-points of its own for the field's response): 59 s on 16 vCPUs (AMD EPYC).", "pydefect, finite-size charge corrections, 9 runs: 1 to 3 s each on 4 vCPUs, summing to 17 s.", "Its runs, timed or not, include those on the perfect crystal, and the semilocal search for the defect's structures."]}}